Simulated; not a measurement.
{"formula": "Bi3SiS6", "space_group": "Cmc2_1", "property": "lattice thermal conductivity", "of": {"temperature_K": 300}, "method": {"name": "harmonic phonons by finite displacements in r²SCAN+rVV10", "program": "Our DFT code for the forces and phonopy 4.13 for the interpolation, with our own scripts for the force constants and sums", "known_error": "In our tests of r²SCAN, 11 of 136 crystals with a measured structure had an imaginary mode, and in 7 crystals whose lowest mode was at 20i to 73i cm⁻¹, VASP's lay within 9 cm⁻¹ of it."}, "notes": ["The electrons are smeared by 0.15 eV, which weakens any anomaly that comes from the Fermi surface.", "In a metal an imaginary mode can depend on the functional: in our test on a compound without moments, one of about 70i cm⁻¹ in r²SCAN was a real 75 in PBEsol.", "The k-points can move a metal's low modes far: in our tests a denser mesh raised one by half in one metal, and made a large imaginary one real in another.", "Wavevectors q are in the reciprocal axes of the conventional cell.", "The vibrations are calculated without spin–orbit coupling, which can shift them with such heavy atoms."], "values": {"conductivity_W_per_m_K": null}, "structure": {"cell": {"a": 10.845, "b": 13.661, "c": 6.671}, "sites": [["Bi", "4a", 0, 0.0974, 0], ["Bi", "8b", 0.1875, 0.3986, 0.0616], ["Si", "4a", 0, 0.3041, 0.6178], ["S", "4a", 0, 0.2829, 0.3063], ["S", "4a", 0, 0.4528, 0.7253], ["S", "8b", 0.1602, 0.2424, 0.7597], ["S", "8b", 0.1607, 0.0199, 0.2893]], "relaxed_in": "r²SCAN+rVV10", "starting_structure": "a calculated one from the Alexandria database"}, "ground_state": {"method": "r²SCAN+rVV10", "program": "our DFT code", "energy_above_hull_meV_per_atom": 99, "magnetic_order": "none"}, "notes_on_the_results": {"notes": ["No conductivity was calculated, since the Boltzmann equation needs every phonon to be real.", "There are imaginary modes at 1 of the 6 wavevectors that were calculated. The lowest calculated mode is 13i cm⁻¹ at q = (0, 0, 1/2). It has 68% of its kinetic energy on Bi and 28% on S. So the crystal, as calculated, would probably distort at 0 K, unless zero-point motion prevents it. Heat can make such a structure stable, which harmonic phonons can't show.", "The remaining notes are on the crystal's structure and ground state.", "Spin–orbit coupling takes the ground state's density of states at the Fermi level from 0.47 to 0.30 per eV per atom."]}, "run_times": {"this_property": ["Our DFT code, r²SCAN+rVV10 single point, 194 runs: from 19 s (20 atoms, 128 k-points) to 5.5 min (40 atoms, 128 k-points) on 16 vCPUs, summing to 5.6 h.", "phonopy, phonon spectrum and thermal properties from given force constants (20 atoms): 2 s on 4 vCPUs (AMD EPYC).", "phonopy, phonon density of states from given force constants (20 atoms): 2 s on 4 vCPUs (AMD EPYC).", "Together these used 90 vCPU-hours."]}}